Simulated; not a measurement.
{"formula": "Li4ZnSeO6", "space_group": "C2", "property": "effective masses", "method": {"name": "r²SCAN without spin–orbit coupling or phonons, as the bare bands' conductivity masses, averaged over each edge's carriers at 300 K", "program": "The DFT code and BoltzTraP2 26.3.1", "known_error": "In our tests against HSE06 with spin–orbit coupling, r²SCAN's mean masses were 8% off for the electrons of 12 semiconductors and 13% off for the holes of nine, which were mostly too light."}, "notes": ["A carrier's mass is the harmonic mean over directions.", "The distance to the next band is the least at one k-point, among the states within 0.1 eV of the edge.", "Coordinates of k are in the reciprocal axes of the conventional cell.", "The remaining notes are on the crystal's structure and ground state.", "The gap in r²SCAN is typically 20 to 30% too narrow, by our tests."], "values": {"electron_mass_mₑ": 0.71, "electron_masses_by_direction_mₑ": {"at 2° from [101]": 0.57, "along b": 0.71, "at 2° from [10−1]": 0.95}, "electron_density_of_states_mass_mₑ": 0.7, "effective_density_of_conduction_states_at_300_K_per_cm3": 1.5e+19, "conduction_bottom_at": "Γ", "distance_to_the_next_conduction_band_eV": 3.92, "hole_mass_mₑ": 2.9, "hole_masses_by_direction_mₑ": {"along b": 2.1, "at 6° from [101]": 2.2, "at 6° from [10−1]": 8.6}, "hole_density_of_states_mass_mₑ": 6.3, "effective_density_of_valence_states_at_300_K_per_cm3": 3.9e+20, "valence_top_at": "zone-boundary point k = (0, 1, 0)", "distance_to_the_next_valence_band_eV": 0.05}, "structure": {"cell": {"a": 5.08, "b": 8.76, "c": 5.024, "beta": 110.42}, "sites": [["Li", "2a", 0, 0, 0], ["Li", "2a", 0, 0.3151, 0], ["Li", "2a", 0, 0.6649, 0], ["Li", "2b", 0, 0.8277, 0.5], ["Zn", "2b", 0, 0.4929, 0.5], ["Se", "2b", 0, 0.1599, 0.5], ["O", "4c", 0.2192, 0.1596, 0.2844], ["O", "4c", 0.2184, 0.3075, 0.729], ["O", "4c", 0.2225, 0.0152, 0.7289]], "relaxed_in": "r²SCAN", "starting_structure": "a calculated one from the Open Quantum Materials Database"}, "ground_state": {"method": "r²SCAN", "program": "dft", "energy_above_hull_meV_per_atom": 22, "magnetic_order": "none"}, "run_times": {"this_property": ["r²SCAN single point with band energies, 2 runs (12 atoms, 100 k-points): 11 s (bands at 1 k-point) and 30 s (bands at 150 k-points) on 4 vCPUs (Intel Xeon).", "r²SCAN single point with band energies, 4 runs (12 atoms, 100 k-points): from 11 s to 20 s (both of those: bands at 320 k-points) on 16 vCPUs (Intel Xeon), summing to 63 s.", "BoltzTraP2, band interpolation and Boltzmann transport (12 atoms, 3 bands, 661 irreducible k-points): 10 s on 4 vCPUs (AMD EPYC).", "Together these used 20 vCPU-minutes."]}}